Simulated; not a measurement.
{"formula": "YSc4Al5", "space_group": "P4/mmm", "property": "optical response and colour of a metal", "method": {"name": "r²SCAN", "program": "dft", "known_error": "In our tests on 21 metals, its reflectance near 633 nm missed the measured one by 4 percentage points in the median, but by 19 to 28 in copper, TiN and AuAl₂, and in an earlier test by 38 in VN."}, "notes": ["The spectrum is that of independent particles, without local fields or spin–orbit coupling. The free electrons' damping isn't calculated, but taken as 0.1 eV. The transitions between bands are smeared by 0.1 eV, and their lifetimes, which would smooth peaks and dips, are left out.", "A reflectance is a flat surface's at normal incidence, and the colour is that of its mirror reflection in daylight. They and ε are means over polarisations. The film is free-standing and has that mean ε, and the sunlight is AM1.5G. The sphere is far smaller than the wavelength, and a value for a range is a mean over photon energy.", "The lowest plasmon is taken as the first energy at which ε₁ rises through zero with an ε₂ under 2, or under 5 if that zero is sharp. The strongest peak of energy loss can lie far higher. Over 8 eV ε₁ often grazes zero, so the plasmon can be many eV wide, and another zero could have counted. Its energy hasn't been tested against measurement."], "values": {"unscreened_plasma_energy_of_free_electrons_eV": 3.32, "least_unscreened_plasma_energy_over_polarisations_eV": 2.88, "polarisation_of_plasmon_and_onset": "across c", "lowest_plasmon_eV": 14.33, "interband_onset_eV": null, "reflectance_percent": {"450 nm": 55, "550 nm": 60, "633 nm": 61, "650 nm": 61}, "permittivity_at_633_nm": {"ε1": -1.4, "ε2": 30}, "interband_ε2": {"0.5 eV": 13, "0.75 eV": 14, "1 eV": 20, "1.25 eV": 27, "1.5 eV": 36, "2 eV": 29, "3 eV": 15, "5 eV": 5.4}, "plasmonic_quality_−ε1/ε2_at_633_nm": 0.05, "colour_CIELAB": {"L*": 82, "a*": -1, "b*": 4, "C*": 4}, "sunlight_absorbed_by_an_opaque_piece_percent": 43, "daylight_through_a_10_nm_film_percent": 17, "width_of_hyperbolic_range_eV": 0.0, "absorption_of_a_small_sphere_in_water_um2_per_um3": {"400 to 700 nm": 14, "700 to 1350 nm": 3.1}, "mean_interband_ε2_from_800_to_2500_nm": 22}, "structure": {"cell": {"a": 3.424, "c": 17.028}, "sites": [["Y", "1a", 0, 0, 0], ["Sc", "2g", 0, 0, 0.2098], ["Sc", "2g", 0, 0, 0.4034], ["Al", "1d", 0.5, 0.5, 0.5], ["Al", "2h", 0.5, 0.5, 0.1146], ["Al", "2h", 0.5, 0.5, 0.3067]], "relaxed_in": "r²SCAN", "starting_structure": "a calculated one from the Alexandria database"}, "ground_state": {"method": "r²SCAN", "program": "dft", "energy_above_hull_meV_per_atom": 21, "magnetic_order": "none"}, "notes_on_the_results": {"notes": ["The free electrons' plasma energy is 3.32 eV (3.5 across c and 2.9 along c). The plasmon is given for light polarised across c, where the crystal conducts best. That polarisation's ε₁ first rises through zero at 0.62 eV, but with an ε₂ of 17 that is too damped to count as a plasmon. The lowest zero that is sharp, or has little loss, is the plasmon at 14.33 eV.", "Up to 8 eV, the mean ε₂ of the transitions between bands has local peaks of 38 at 1.6 eV and 9.8 at 6.2 eV. For light polarised across c, the ε₂ of the transitions between bands is already over 1 at 0.3 eV, the lowest energy that is looked at, so no onset is given. A clear window, in which it stays under 1 just above the plasmon, is looked for only where the plasmon lies under 5 eV.", "Between 0.5 and 5 eV, a small sphere of it in water absorbs with its most prominent peak at 4.76 eV, where its cross-section for each volume is 87 μm² per μm³ and ε is −2.0 + 5.2i for the polarisation that absorbs most. The sphere's plasmon needs ε₁ near −3.5 and a small ε₂.", "From 5.25 eV to 5.41 eV, ε₁ is negative for one polarisation and positive for another, and that is the widest of several such stretches. But to count as hyperbolic it has to be larger in size than ε₂ in both, and no such range is 0.05 eV wide. Within that stretch it comes nearest at 5.31 eV, where ε is −0.13 + 6.0i across c and 0.14 + 5.7i along c."]}, "run_times": {"this_property": ["r²SCAN single point with independent-particle optics (10 atoms, 324 k-points, 162-point k-mesh for the optics, 121 bands, k·p interpolation between the k-points): 86 s on 4 vCPUs (AMD EPYC)."]}}